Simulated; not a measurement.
{"formula": "LaAcPa2O8", "space_group": "I-4m2", "property": "orbital make-up of the electronic states", "method": {"name": "r²SCAN, with Löwdin's projections of the states", "program": "our DFT code", "known_error": "In our tests on 61 crystals, our DFT code and VASP agreed within 0.05 eV on a centre and 1 point on a share nine times in ten, but another choice of orbitals often changes a share by 10 to 60% of itself, and typically moves a centre by 0.1 eV, or by 0.3 for an early metal's d and 0.7 for a metal's p."}, "notes": ["Our DFT code projects the states on free atoms' orbitals, made orthogonal by Löwdin's method, and our own script averages over energy, so counts and shares are approximate.", "A shell's centre is the mean energy of the middle 80% of its filled states, over all its element's atoms, and its marks are the means around their 10% and 90% points. Its count includes its share of the bonds, so a formally empty shell has one too.", "What a shell has below the lowest energy that is counted, as in the 2s bands of N, O and F, is left out, so its count can be short.", "Energies are from the valence-band top, and states are counted down to −12 eV. A shell may have gaps between its marks, so its centre is a mean and needn't be a level. Weight in a distant band can pull a mark far out, and the centre too.", "In reality the 5f states of Pa are much changed by spin–orbit coupling and by correlation, which are left out, so their figures are only a rough guide.", "The shares of the highest filled and the lowest empty state are means over any states that are degenerate with them. Those within 0.3 eV can differ, since a flatter band nearby can outweigh that state.", "The rest of the states lies in shells that aren't named, such as most elements' outer s, or in no orbital, as between the atoms. Most metals' empty p shells aren't projected on, so their neighbours' counts and shares take in part of that weight.", "The d shells of La, Ac and Pa are wide enough to take in part of the neighbours' states, so their weight in the filled states can be too high.", "The f shell of La is empty in the free atom, so its count is mixed in from other states, and its weight in the filled states depends much on the projection.", "The f shell of Ac is empty in the free atom, so its count is mixed in from other states, and its weight in the filled states depends much on the projection.", "The remaining notes are on the crystal's structure and ground state.", "Few compounds of Pa have been made, so a missing competing phase is likelier than usual.", "Where empty 5f levels set the gap, that in r²SCAN can be far narrower than a hybrid functional's, and we haven't tested it against measurement.", "With spin–orbit coupling a gap in r²SCAN is usually too narrow, so it needn't be nearer the real one than the gap without."], "structure": {"cell": {"a": 5.622, "c": 10.935}, "sites": [["La", "2a", 0, 0, 0], ["Ac", "2c", 0, 0.5, 0.25], ["Pa", "2b", 0, 0, 0.5], ["Pa", "2d", 0, 0.5, 0.75], ["O", "16j", 0.2221, 0.2531, 0.6236]], "relaxed_in": "r²SCAN", "starting_structure": "a calculated one from the Alexandria database"}, "values": {"filled_shells": {"La 5d": {"electrons_per_atom": 1.1, "centre_eV": -2.44, "lower_mark_eV": -3.8, "upper_mark_eV": -1.0}, "La 4f": {"electrons_per_atom": 0.2, "centre_eV": -1.27, "lower_mark_eV": -3.0, "upper_mark_eV": -0.5}, "Ac 6d": {"electrons_per_atom": 1.1, "centre_eV": -2.42, "lower_mark_eV": -3.7, "upper_mark_eV": -1.0}, "Ac 5f": {"electrons_per_atom": 0.5, "centre_eV": -1.57, "lower_mark_eV": -3.3, "upper_mark_eV": -0.5}, "Pa 6d": {"electrons_per_atom": 1.5, "centre_eV": -3.06, "lower_mark_eV": -3.9, "upper_mark_eV": -1.7}, "Pa 5f": {"electrons_per_atom": 1.4, "centre_eV": -1.56, "lower_mark_eV": -2.9, "upper_mark_eV": -0.6}, "O 2p": {"electrons_per_atom": 4.7, "centre_eV": -1.84, "lower_mark_eV": -3.5, "upper_mark_eV": -0.5}}, "shares_within_0.3_eV_of_the_valence_band_top_percent": {"O 2p": 87, "Pa 5f": 4, "Ac 5f": 2, "the rest": 6}, "shares_within_0.3_eV_of_the_conduction_band_bottom_percent": {"Pa 5f": 89, "O 2p": 3, "La 5d": 2, "Ac 6d": 2, "Pa 6d": 2, "La 4f": 1, "Ac 5f": 1, "the rest": 1}, "shares_of_the_highest_filled_state_percent": {"O 2p": 88, "Pa 5f": 4, "Ac 5f": 2, "the rest": 6}, "shares_of_the_lowest_empty_state_percent": {"Pa 5f": 86, "La 5d": 4, "Ac 6d": 4, "O 2p": 3, "Pa 6d": 2, "Ac 5f": 1, "La 4f": 1, "the rest": 1}}, "ground_state": {"method": "r²SCAN", "program": "our DFT code", "energy_above_hull_meV_per_atom": 50, "magnetic_order": "none"}, "run_times": {"this_property": ["Our DFT code, r²SCAN single point with density of states (12 atoms, 5×5×5 k-mesh, 11×11×11 k-mesh for the density of states): 32 s on 16 vCPUs (Intel Xeon)."]}}